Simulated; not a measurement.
{"formula": "RbBr", "space_group": "Fm-3m", "property": "an insulator's optical gap, which is its quasiparticle gap less the exciton's binding", "method": {"name": "G₀W₀ with the Bethe–Salpeter equation, starting from the crystal as relaxed in r²SCAN+rVV10", "program": "dft", "as_run": ["Optical gap by G₀W₀ and the Bethe–Salpeter equation, in the DFT code, from r²SCAN's states on its structure from r²SCAN+rVV10. Spin–orbit coupling, phonons and the ions' screening are left out."], "by_quantity": ["optical gap: G₀W₀ and the Bethe–Salpeter equation, for the lowest exciton, which may be dark or indirect"], "in_general": "The lowest singlet exciton's binding energy is taken off G₀W₀'s gap from r²SCAN, which copper can make 1 eV too low. Spin–orbit coupling, phonons and the ions' screening are left out. The result missed 45 measured optical gaps above 3 eV by 0.4 eV on average, against HSE06's 0.8. It was 0.3 eV too high in d⁰ and f⁰ oxides under 5 eV, probably partly because our basis is incomplete, and averaged 0.3 too low above 5 eV. The DFT code calculates the quasiparticle levels and solves the equation. Our own scripts extrapolate both in k-points and basis, subtract the binding from the gap, and use the Wannier–Mott formula for an exciton that is too wide.", "caveats": ["No parameter was fitted to measurement, but r²SCAN is G₀W₀'s usual start here because it came nearest to measured gaps in tests, which may have included this crystal."]}, "notes": ["Optical gap by G₀W₀ and the Bethe–Salpeter equation, in the DFT code, from r²SCAN's states on its structure from r²SCAN+rVV10. Spin–orbit coupling, phonons and the ions' screening are left out."], "structure": {"cell": {"a": 6.847}, "sites": [["Rb", "4a", 0, 0, 0], ["Br", "4b", 0.5, 0.5, 0.5]], "relaxed_in": "r²SCAN+rVV10", "starting_structure": "a measured one from the Crystallography Open Database"}, "values": {"optical_gap_by_G₀W₀_and_the_Bethe–Salpeter_equation_in_eV": 6.53, "energy_of_the_lowest_direct_exciton_by_G₀W₀_and_the_Bethe–Salpeter_equation_in_eV": 6.53, "excess_of_the_least_direct_gap_over_the_band_gap_by_G₀W₀_before_the_exciton_in_eV": 0, "binding_energy_of_the_exciton_that_the_optical_gap_counts_in_eV": 0.88, "band_gap_by_G₀W₀_before_the_exciton_in_eV": 7.41, "is_found_to_have_a_dark_or_weak_lowest_exciton_with_no_bright_line_within_0.4_eV_(counted_as_no_if_its_brightness_isn't_calculated)": false}, "notes_on_the_results": {"notes": ["Band gap by G₀W₀: 7.41 eV, direct, at Γ.", "On r²SCAN's bands, all moved by one shift, the equation binds the lowest singlet exciton by 0.95 eV below the least direct gap, with an electronic permittivity of 2.22 in the random-phase approximation, after numerical corrections to the 0.96 and 0.95 eV that meshes of 216 and 343 k-points give. On G₀W₀'s own levels, by a run on a coarse mesh, that becomes 0.88 eV.", "The lowest singlet (3 states alike) is bright.", "Optical gap: 6.53 eV, with a numerical error of about 0.07 eV."], "on_the_method": {"uncertainty_of_the_calculation": {"optical gap": "0.07 eV"}}}, "run_times": {"this_calculation": ["G₀W₀@r²SCAN quasiparticle energies with their ground state, 6 runs (2 atoms): from 3 s (2×2×2 k-mesh, 190 bands, 100 eV screening cutoff) to 7.5 min (2×2×2 k-mesh, 1,471 bands, 400 eV screening cutoff) on 4 vCPUs (Intel Xeon), summing to 8.5 min.", "r²SCAN+rVV10 single point with band energies (2 atoms, 5×5×5 k-mesh, bands at 7 k-points): 2 s on 4 vCPUs (Intel Xeon).", "r²SCAN single point, 2 runs (2 atoms): 1 s (5×5×5 k-mesh) and 3 s (8×8×8 k-mesh) on 4 vCPUs (Intel Xeon).", "r²SCAN single point with band energies, 4 runs (2 atoms): from 1 s (5×5×5 k-mesh, bands at 2 k-points) to 2 s (8×8×8 k-mesh, bands at 10 k-points) on 4 vCPUs (Intel Xeon), summing to 7 s.", "r²SCAN DFPT permittivity and Born charges with their ground state (2 atoms, 5×5×5 k-mesh, 6×6×6 k-mesh for the field's response in a reduced basis, 10×10×10 k-mesh for the sum of the electric susceptibility): 9 s on 4 vCPUs (Intel Xeon).", "BSE@r²SCAN singlet and triplet excitons with their ground state and RPA screening, 5 runs (2 atoms): from 3 s (4×4×4 k-mesh, 3 valence and 4 conduction bands, 64 empty bands in the screening, 50 eV screening cutoff) to 8 s (6×6×6 k-mesh, 3 valence and 4 conduction bands, 64 empty bands in the screening, 50 eV screening cutoff) on 16 vCPUs, summing to 33 s.", "BSE@G₀W₀@r²SCAN singlet exciton with its quasiparticle energies and ground state (2 atoms, 6×6×6 k-mesh, 3 valence and 4 conduction bands, 182 empty bands in the screening, 100 eV screening cutoff): 28 s on 16 vCPUs (AMD EPYC).", "Together these used 52 vCPU-minutes."]}}